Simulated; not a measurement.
{"material": "amorphous Y₀.₇Ga₀.₃O₁.₅ on Ge", "family": "amorphous insulators on silicon, germanium and other cubic channels", "design": {"channel": "Ge", "host": "Y", "guest": "Ga", "share": 0.3, "nitrogen": 0}, "what": "one periodic stack of amorphous Y₀.₇Ga₀.₃O₁.₅ and Ge(001), with two interfaces", "formula": "Ga15Y35Ge88O91", "method": "A stack is periodic, with two abrupt interfaces on Ge(001), and has no native oxide, interlayer, hydrogen or fixed charge. The insulator has just enough extra anions to take the electrons of the faces' cut bonds. The insulator was melted and quenched between the faces by the learned potential PET-MAD, with every mass set to 25 u, under restraints that keep the channel whole, its back bonds free of anions, the anions apart and the film unpolarised. Then r²SCAN relaxed it for up to about eight steps at one k-point, with the channel's inner planes held, and lined up the two sides by the potentials at their atoms. The insulator's edges are medians over 6 cells of the glass alone, which PET-MAD quenched and r²SCAN relaxed. They are from PBE0 with 1/ε∞ of exact exchange, in one snapshot of PET-MAD's zero-point and 300 K vibrations. The channel's edges are HSE06's at r²SCAN's lattice, with the valence edge raised as spin–orbit coupling raises r²SCAN's. The code is our DFT code, but for the channel's lattice and spin–orbit shift and the glass's ε∞, which are VASP's.", "check_against_measurements": {"summary": "This method failed its check, against internal photoemission from one group on 12 channels and photoemission from seven groups on silicon. Between channels, a change in the insulator's conduction edge over the channel's valence edge was 0.68 eV off (root mean square), where 0.5 was allowed and predicting no change gives 0.70. A change of insulator was 0.69 eV off for electrons, against 0.64, and 0.87 for holes, against 0.92. Without silica, both were about twice as far off as predicting no change. Against internal photoemission, the conduction edges of insulators other than silica lay 0.5 eV too low on silicon, on average, and 0.5 eV too high on germanium. Barriers for holes were 0.7 eV too high on average, and Al₂O₃'s and HfO₂'s on silicon 0.9 to 2.3 eV too high. Nine of the alloy channels weren't compared, SiGe among them. The channel's gap, which the barrier for electrons subtracts, is unchecked, as are the density, the permittivity and the bonds.", "properties": {}}, "caveats": ["The potential feels no long-range field, and it sets where the ions near the interface end up, and so the interface's dipole. Melting eight pairs again in r²SCAN moved their mean barriers by up to 0.7 eV, and the standard errors leave that out.", "A stack has a gap if r²SCAN gives it over 0.3 eV at its one k-point. The others are averaged in, and the mean is unsound if they are the majority.", "By our own rule, a cell is partly crystallised if its cations' strongest Bragg peak is over half a perfect crystal's. Glassy ones have 0.15 to 0.4 of it, and some lie between.", "The hybrid's gaps of these glasses can miss those of real films by about 2 eV either way. Silica's is 9.9 eV against a measured 8.9 (Afanas'ev and Stesmans, 2000)."], "this_stack": {"electron_barrier_ev": 2.641, "hole_barrier_ev": 2.274, "r2scan_gap_at_one_k_point_ev": 0.98}, "mean_of_all_stacks": {"electron_barrier_ev": 1.991, "hole_barrier_ev": 2.923, "percent_with_a_gap": 100.0}, "partly_crystallised": false, "strongest_bragg_peak_of_the_cations": 0.26, "mean_atom_of_the_channel_faces": {"bonds_to_insulator_anions": 2.0, "bonds_to_insulator_cations": 0.0, "bonds_along_the_face": 0.0, "share_with_under_four_bonds": 0.0}, "largest_force_left_ev_angstrom": 0.076, "quench_ps": 13.8, "structure_from_learned_potential": {"lattice_angstrom": [[11.361, 0.0, 0.0], [0.0, 11.361, 0.0], [0.0, 0.0, 32.753]], "sites_fractional": [["Ge", 0.0223, 0.0316, 0.4405], ["Ge", 0.2437, 0.2327, 0.4341], ["Ge", 0.0424, 0.5146, 0.4421], ["Ge", 0.2625, 0.7272, 0.4342], ["Ge", 0.5281, 0.0232, 0.4302], ["Ge", 0.7346, 0.233, 0.4311], ["Ge", 0.5215, 0.52, 0.4285], ["Ge", 0.7367, 0.7316, 0.4395], ["Ge", 0.1276, 0.3728, 0.3922], ["Ge", 0.3825, 0.1284, 0.389], ["Ge", 0.129, 0.8763, 0.3988], ["Ge", 0.3854, 0.628, 0.3847], ["Ge", 0.6299, 0.3744, 0.3889], ["Ge", 0.8832, 0.1252, 0.3909], ["Ge", 0.6354, 0.8719, 0.392], ["Ge", 0.8864, 0.6234, 0.3985], ["Ge", 0.0012, 0.2525, 0.3474], ["Ge", 0.2507, 0.9976, 0.3498], ["Ge", 0.0037, 0.753, 0.3516], ["Ge", 0.2512, 0.4982, 0.3472], ["Ge", 0.5014, 0.2547, 0.3459], ["Ge", 0.7562, 0.0004, 0.3481], ["Ge", 0.5078, 0.758, 0.3458], ["Ge", 0.7594, 0.5038, 0.3495], ["Ge", 0.125, 0.125, 0.3035], ["Ge", 0.375, 0.375, 0.3035], ["Ge", 0.125, 0.625, 0.3035], ["Ge", 0.375, 0.875, 0.3035], ["Ge", 0.625, 0.125, 0.3035], ["Ge", 0.875, 0.375, 0.3035], ["Ge", 0.625, 0.625, 0.3035], ["Ge", 0.875, 0.875, 0.3035], ["Ge", 0.0, 0.0, 0.2602], ["Ge", 0.25, 0.25, 0.2602], ["Ge", 0.0, 0.5, 0.2602], ["Ge", 0.25, 0.75, 0.2602], ["Ge", 0.5, 0.0, 0.2602], ["Ge", 0.75, 0.25, 0.2602], ["Ge", 0.5, 0.5, 0.2602], ["Ge", 0.75, 0.75, 0.2602], ["Ge", 0.125, 0.375, 0.2168], ["Ge", 0.375, 0.125, 0.2168], ["Ge", 0.125, 0.875, 0.2168], ["Ge", 0.375, 0.625, 0.2168], ["Ge", 0.625, 0.375, 0.2168], ["Ge", 0.875, 0.125, 0.2168], ["Ge", 0.625, 0.875, 0.2168], ["Ge", 0.875, 0.625, 0.2168], ["Ge", 0.0, 0.25, 0.1734], ["Ge", 0.25, 0.0, 0.1734], ["Ge", 0.0, 0.75, 0.1734], ["Ge", 0.25, 0.5, 0.1734], ["Ge", 0.5, 0.25, 0.1734], ["Ge", 0.75, 0.0, 0.1734], ["Ge", 0.5, 0.75, 0.1734], ["Ge", 0.75, 0.5, 0.1734], ["Ge", 0.125, 0.125, 0.1301], ["Ge", 0.375, 0.375, 0.1301], ["Ge", 0.125, 0.625, 0.1301], ["Ge", 0.375, 0.875, 0.1301], ["Ge", 0.625, 0.125, 0.1301], ["Ge", 0.875, 0.375, 0.1301], ["Ge", 0.625, 0.625, 0.1301], ["Ge", 0.875, 0.875, 0.1301], ["Ge", 0.9934, 0.0091, 0.0853], ["Ge", 0.2516, 0.2504, 0.0855], ["Ge", 0.9979, 0.5008, 0.0873], ["Ge", 0.2448, 0.7537, 0.0907], ["Ge", 0.5088, 0.9949, 0.0864], ["Ge", 0.7518, 0.2553, 0.0833], ["Ge", 0.5083, 0.495, 0.0859], ["Ge", 0.7506, 0.7509, 0.0828], ["Ge", 0.1269, 0.3836, 0.0442], ["Ge", 0.3855, 0.1234, 0.0458], ["Ge", 0.1167, 0.8725, 0.0483], ["Ge", 0.3814, 0.6357, 0.0528], ["Ge", 0.6327, 0.3813, 0.036], ["Ge", 0.8868, 0.1453, 0.0372], ["Ge", 0.6363, 0.8842, 0.0366], ["Ge", 0.8763, 0.6192, 0.0407], ["Ge", 0.9993, 0.2979, 0.9917], ["Ge", 0.2615, 0.9813, 0.0105], ["Ge", 0.0236, 0.7292, 0.0021], ["Ge", 0.2476, 0.5304, 0.0093], ["Ge", 0.5233, 0.2242, 0.999], ["Ge", 0.7502, 0.0371, 0.9923], ["Ge", 0.466, 0.7771, 0.0058], ["Ge", 0.7731, 0.4952, 0.9886], ["O", 0.1625, 0.6552, 0.9907], ["O", 0.0775, 0.3647, 0.8627], ["Y", 0.4607, 0.2801, 0.7541], ["O", 0.4362, 0.476, 0.7484], ["Ga", 0.9795, 0.6757, 0.7076], ["O", 0.5438, 0.5022, 0.6318], ["O", 0.1819, 0.0464, 0.9705], ["Ga", 0.0284, 0.4122, 0.5459], ["O", 0.6964, 0.6749, 0.6663], ["O", 0.8209, 0.9225, 0.658], ["O", 0.9451, 0.8804, 0.8757], ["O", 0.5868, 0.6665, 0.7809], ["Ga", 0.4124, 0.8533, 0.5078], ["O", 0.8133, 0.7495, 0.815], ["O", 0.408, 0.7949, 0.8877], ["Ga", 0.7198, 0.7806, 0.539], ["Ga", 0.7468, 0.8098, 0.6887], ["O", 0.3985, 0.5371, 0.5532], ["Y", 0.7795, 0.5551, 0.6204], ["O", 0.312, 0.5789, 0.8632], ["Y", 0.0417, 0.9532, 0.9298], ["Y", 0.2869, 0.7924, 0.6633], ["Y", 0.5625, 0.2507, 0.8557], ["O", 0.9338, 0.5969, 0.6619], ["O", 0.0984, 0.9704, 0.8017], ["Y", 0.9109, 0.2647, 0.6133], ["Y", 0.7818, 0.5678, 0.7902], ["O", 0.625, 0.6224, 0.4542], ["Y", 0.7513, 0.3146, 0.733], ["Y", 0.2741, 0.5662, 0.7306], ["O", 0.9398, 0.2875, 0.7132], ["Ga", 0.2346, 0.2834, 0.5956], ["Y", 0.486, 0.9527, 0.8576], ["O", 0.963, 0.4809, 0.5911], ["O", 0.2752, 0.2238, 0.7594], ["O", 0.125, 0.9052, 0.6117], ["O", 0.8277, 0.1153, 0.5824], ["O", 0.3594, 0.8797, 0.9854], ["O", 0.4216, 0.1241, 0.88], ["Y", 0.5653, 0.5512, 0.7002], ["Y", 0.4553, 0.818, 0.7539], ["Y", 0.8429, 0.1502, 0.5187], ["O", 0.4259, 0.3466, 0.8201], ["Ga", 0.394, 0.507, 0.6094], ["Y", 0.907, 0.0303, 0.7076], ["Ga", 0.5921, 0.0479, 0.6985], ["O", 0.1067, 0.567, 0.9147], ["O", 0.9632, 0.6083, 0.7597], ["O", 0.0595, 0.4707, 0.4939], ["O", 0.1397, 0.6876, 0.6961], ["Ga", 0.2566, 0.9678, 0.5898], ["O", 0.8927, 0.8114, 0.7224], ["Y", 0.4585, 0.5425, 0.815], ["Y", 0.2027, 0.8902, 0.8507], ["O", 0.8328, 0.0099, 0.9475], ["Ga", 0.2087, 0.6143, 0.8221], ["O", 0.0938, 0.0583, 0.7208], ["O", 0.6208, 0.889, 0.7125], ["O", 0.3883, 0.9079, 0.617], ["O", 0.1621, 0.0476, 0.8861], ["O", 0.6351, 0.1218, 0.4519], ["O", 0.431, 0.2669, 0.958], ["O", 0.7516, 0.3638, 0.629], ["O", 0.2572, 0.1337, 0.577], ["Y", 0.9626, 0.8221, 0.7885], ["Y", 0.0211, 0.4132, 0.7589], ["O", 0.9615, 0.7781, 0.9566], ["O", 0.7212, 0.333, 0.8807], ["O", 0.3758, 0.3407, 0.6147], ["O", 0.5736, 0.0992, 0.6468], ["O", 0.3189, 0.9013, 0.7159], ["Y", 0.5616, 0.6861, 0.9078], ["O", 0.6332, 0.2492, 0.788], ["Y", 0.2784, 0.4741, 0.5038], ["O", 0.1477, 0.1213, 0.4535], ["O", 0.3031, 0.4942, 0.9601], ["O", 0.8507, 0.388, 0.7903], ["Y", 0.9759, 0.686, 0.8897], ["O", 0.7334, 0.1179, 0.7182], ["Ga", 0.1338, 0.4114, 0.9115], ["O", 0.3083, 0.9433, 0.5357], ["O", 0.8656, 0.5304, 0.8658], ["O", 0.1117, 0.3124, 0.6308], ["Y", 0.1013, 0.5144, 0.6438], ["Y", 0.2517, 0.0306, 0.7574], ["Ga", 0.9894, 0.0929, 0.8084], ["O", 0.413, 0.6838, 0.7019], ["O", 0.7925, 0.2895, 0.4755], ["O", 0.6371, 0.5955, 0.8512], ["O", 0.6542, 0.8344, 0.8786], ["O", 0.446, 0.9836, 0.4741], ["O", 0.8723, 0.008, 0.7789], ["Y", 0.2276, 0.309, 0.8236], ["Y", 0.6736, 0.0572, 0.7818], ["O", 0.7137, 0.6256, 0.5579], ["Y", 0.8996, 0.3212, 0.8503], ["O", 0.1866, 0.4777, 0.7912], ["O", 0.2808, 0.3376, 0.8974], ["O", 0.5204, 0.4755, 0.9012], ["O", 0.1912, 0.3947, 0.5561], ["Ga", 0.7204, 0.4906, 0.8893], ["O", 0.4674, 0.6819, 0.9639], ["O", 0.779, 0.7868, 0.4867], ["O", 0.5841, 0.8933, 0.8014], ["O", 0.7512, 0.8925, 0.5747], ["O", 0.3475, 0.7286, 0.4803], ["O", 0.145, 0.4302, 0.7048], ["O", 0.6278, 0.1265, 0.975], ["O", 0.963, 0.2685, 0.5464], ["O", 0.0918, 0.7213, 0.8313], ["O", 0.3041, 0.2833, 0.4812], ["O", 0.7245, 0.5027, 0.7321], ["Y", 0.7891, 0.987, 0.8819], ["O", 0.4968, 0.0807, 0.743], ["O", 0.902, 0.126, 0.8548], ["O", 0.7269, 0.5646, 0.9421], ["O", 0.9744, 0.1154, 0.6501], ["O", 0.459, 0.4795, 0.4754], ["O", 0.6445, 0.0761, 0.8495], ["O", 0.5449, 0.7903, 0.5319], ["O", 0.0503, 0.24, 0.7967], ["Ga", 0.6561, 0.7625, 0.8239], ["Y", 0.3742, 0.1246, 0.5221], ["Y", 0.2753, 0.6768, 0.924], ["O", 0.5273, 0.1146, 0.5566], ["O", 0.5725, 0.3297, 0.6989], ["Y", 0.1089, 0.2278, 0.6921], ["Ga", 0.4035, 0.405, 0.9279], ["Y", 0.9266, 0.9671, 0.6078], ["O", 0.1527, 0.8093, 0.9101], ["Y", 0.2774, 0.1542, 0.9219], ["O", 0.3229, 0.6759, 0.7856], ["O", 0.1817, 0.5958, 0.4492], ["O", 0.276, 0.5928, 0.6326], ["O", 0.0916, 0.2862, 0.948], ["Y", 0.5703, 0.9768, 0.5961], ["O", 0.9462, 0.0207, 0.4859], ["Y", 0.5689, 0.2976, 0.635], ["O", 0.3478, 0.9378, 0.8092], ["O", 0.8857, 0.3938, 0.9718], ["Y", 0.5521, 0.5959, 0.5228]]}, "structure_after_r2scan": {"lattice_angstrom": [[11.361, 0.0, 0.0], [0.0, 11.361, 0.0], [0.0, 0.0, 32.753]], "sites_fractional": [["Ge", 0.0151, 0.0248, 0.4361], ["Ge", 0.2339, 0.2276, 0.4321], ["Ge", 0.0282, 0.5142, 0.4378], ["Ge", 0.2519, 0.7196, 0.4317], ["Ge", 0.5226, 0.0245, 0.4307], ["Ge", 0.7306, 0.2331, 0.4285], ["Ge", 0.5067, 0.515, 0.4264], ["Ge", 0.7198, 0.7262, 0.4392], ["Ge", 0.1219, 0.3719, 0.3911], ["Ge", 0.3788, 0.1279, 0.3887], ["Ge", 0.125, 0.8724, 0.3972], ["Ge", 0.377, 0.6251, 0.3826], ["Ge", 0.6223, 0.3732, 0.3883], ["Ge", 0.8778, 0.1241, 0.3886], ["Ge", 0.626, 0.8703, 0.3925], ["Ge", 0.8747, 0.6258, 0.3976], ["Ge", 0.9986, 0.2503, 0.3459], ["Ge", 0.249, 0.9953, 0.3489], ["Ge", 0.0002, 0.7503, 0.3503], ["Ge", 0.2466, 0.4943, 0.3456], ["Ge", 0.4982, 0.2519, 0.3449], ["Ge", 0.751, 0.9964, 0.3474], ["Ge", 0.5038, 0.7552, 0.345], ["Ge", 0.7545, 0.5011, 0.3486], ["Ge", 0.125, 0.125, 0.3035], ["Ge", 0.375, 0.375, 0.3035], ["Ge", 0.125, 0.625, 0.3035], ["Ge", 0.375, 0.875, 0.3035], ["Ge", 0.625, 0.125, 0.3035], ["Ge", 0.875, 0.375, 0.3035], ["Ge", 0.625, 0.625, 0.3035], ["Ge", 0.875, 0.875, 0.3035], ["Ge", 0.0, 0.0, 0.2602], ["Ge", 0.25, 0.25, 0.2602], ["Ge", 0.0, 0.5, 0.2602], ["Ge", 0.25, 0.75, 0.2602], ["Ge", 0.5, 0.0, 0.2602], ["Ge", 0.75, 0.25, 0.2602], ["Ge", 0.5, 0.5, 0.2602], ["Ge", 0.75, 0.75, 0.2602], ["Ge", 0.125, 0.375, 0.2168], ["Ge", 0.375, 0.125, 0.2168], ["Ge", 0.125, 0.875, 0.2168], ["Ge", 0.375, 0.625, 0.2168], ["Ge", 0.625, 0.375, 0.2168], ["Ge", 0.875, 0.125, 0.2168], ["Ge", 0.625, 0.875, 0.2168], ["Ge", 0.875, 0.625, 0.2168], ["Ge", 0.0, 0.25, 0.1734], ["Ge", 0.25, 0.0, 0.1734], ["Ge", 0.0, 0.75, 0.1734], ["Ge", 0.25, 0.5, 0.1734], ["Ge", 0.5, 0.25, 0.1734], ["Ge", 0.75, 0.0, 0.1734], ["Ge", 0.5, 0.75, 0.1734], ["Ge", 0.75, 0.5, 0.1734], ["Ge", 0.125, 0.125, 0.1301], ["Ge", 0.375, 0.375, 0.1301], ["Ge", 0.125, 0.625, 0.1301], ["Ge", 0.375, 0.875, 0.1301], ["Ge", 0.625, 0.125, 0.1301], ["Ge", 0.875, 0.375, 0.1301], ["Ge", 0.625, 0.625, 0.1301], ["Ge", 0.875, 0.875, 0.1301], ["Ge", 0.9951, 0.0053, 0.0855], ["Ge", 0.2496, 0.2504, 0.0857], ["Ge", 0.9964, 0.5002, 0.0869], ["Ge", 0.2455, 0.7514, 0.0906], ["Ge", 0.5034, 0.0004, 0.0878], ["Ge", 0.7489, 0.2552, 0.0831], ["Ge", 0.5047, 0.4963, 0.0858], ["Ge", 0.7502, 0.7509, 0.0843], ["Ge", 0.1258, 0.3822, 0.0432], ["Ge", 0.3721, 0.1158, 0.0448], ["Ge", 0.1137, 0.8643, 0.0476], ["Ge", 0.3797, 0.6357, 0.0508], ["Ge", 0.6216, 0.3762, 0.0352], ["Ge", 0.8801, 0.1365, 0.038], ["Ge", 0.634, 0.8899, 0.0418], ["Ge", 0.8657, 0.6126, 0.0406], ["Ge", 0.9891, 0.2878, 0.9954], ["Ge", 0.2588, 0.9647, 0.0076], ["Ge", 0.0135, 0.7195, 0.0028], ["Ge", 0.2431, 0.5338, 0.0078], ["Ge", 0.5081, 0.2177, 0.9992], ["Ge", 0.738, 0.033, 0.9934], ["Ge", 0.48, 0.7788, 0.0088], ["Ge", 0.7622, 0.485, 0.9868], ["O", 0.1485, 0.6463, 0.9869], ["O", 0.0442, 0.3216, 0.864], ["Y", 0.4178, 0.2562, 0.7501], ["O", 0.3904, 0.4514, 0.7435], ["Ga", 0.9328, 0.6478, 0.7017], ["O", 0.5062, 0.4785, 0.6275], ["O", 0.1732, 0.0146, 0.9665], ["Ga", 0.9903, 0.3994, 0.5394], ["O", 0.6527, 0.6545, 0.6615], ["O", 0.7766, 0.9099, 0.6553], ["O", 0.904, 0.8571, 0.8778], ["O", 0.5419, 0.643, 0.7763], ["Ga", 0.3917, 0.8579, 0.5043], ["O", 0.7693, 0.7308, 0.8084], ["O", 0.3794, 0.7615, 0.8899], ["Ga", 0.6894, 0.7659, 0.5379], ["Ga", 0.7042, 0.7903, 0.6835], ["O", 0.362, 0.5263, 0.5497], ["Y", 0.7309, 0.5303, 0.6151], ["O", 0.2639, 0.5551, 0.8551], ["Y", 0.0099, 0.9314, 0.9296], ["Y", 0.2452, 0.7692, 0.6582], ["Y", 0.5246, 0.225, 0.8508], ["O", 0.8861, 0.5635, 0.6575], ["O", 0.0496, 0.9491, 0.7961], ["Y", 0.8702, 0.2444, 0.6051], ["Y", 0.7398, 0.5445, 0.7864], ["O", 0.6061, 0.6188, 0.4527], ["Y", 0.7048, 0.2891, 0.7299], ["Y", 0.2297, 0.541, 0.7235], ["O", 0.8929, 0.2534, 0.7105], ["Ga", 0.1911, 0.2682, 0.5902], ["Y", 0.4423, 0.9255, 0.8558], ["O", 0.9182, 0.4647, 0.5841], ["O", 0.2342, 0.2006, 0.7586], ["O", 0.0848, 0.8859, 0.6053], ["O", 0.8005, 0.0917, 0.5732], ["O", 0.3673, 0.8692, 0.9855], ["O", 0.3836, 0.1017, 0.8776], ["Y", 0.5231, 0.527, 0.6956], ["Y", 0.4117, 0.7919, 0.749], ["Y", 0.8237, 0.1309, 0.5107], ["O", 0.3855, 0.3267, 0.8169], ["Ga", 0.3563, 0.4872, 0.6052], ["Y", 0.8615, 0.0186, 0.7032], ["Ga", 0.5452, 0.0231, 0.6956], ["O", 0.0658, 0.5383, 0.9139], ["O", 0.9199, 0.5836, 0.7545], ["O", 0.0325, 0.4625, 0.4887], ["O", 0.0927, 0.6614, 0.6886], ["Ga", 0.2173, 0.9495, 0.5843], ["O", 0.8499, 0.7851, 0.7163], ["Y", 0.4145, 0.5224, 0.8091], ["Y", 0.1473, 0.8759, 0.8463], ["O", 0.8084, 0.9968, 0.947], ["Ga", 0.1606, 0.595, 0.8143], ["O", 0.0529, 0.0397, 0.716], ["O", 0.5774, 0.8648, 0.7094], ["O", 0.3462, 0.8856, 0.6121], ["O", 0.1216, 0.0302, 0.8847], ["O", 0.6384, 0.1155, 0.451], ["O", 0.4132, 0.2518, 0.9577], ["O", 0.7074, 0.337, 0.6207], ["O", 0.2149, 0.1169, 0.5736], ["Y", 0.9182, 0.7968, 0.7809], ["Y", 0.9751, 0.3875, 0.7529], ["O", 0.9419, 0.7629, 0.9586], ["O", 0.6834, 0.3099, 0.875], ["O", 0.3358, 0.3211, 0.6082], ["O", 0.5282, 0.0741, 0.6442], ["O", 0.2723, 0.8744, 0.712], ["Y", 0.5364, 0.6674, 0.9085], ["O", 0.5879, 0.2207, 0.7842], ["Y", 0.2478, 0.4599, 0.5007], ["O", 0.1384, 0.1153, 0.4504], ["O", 0.3127, 0.5076, 0.9599], ["O", 0.8072, 0.3639, 0.786], ["Y", 0.9361, 0.6627, 0.888], ["O", 0.6842, 0.0942, 0.7155], ["Ga", 0.0985, 0.384, 0.9105], ["O", 0.2756, 0.9361, 0.5301], ["O", 0.8305, 0.5071, 0.8602], ["O", 0.067, 0.2948, 0.6246], ["Y", 0.0571, 0.4944, 0.6373], ["Y", 0.2096, 0.0077, 0.7531], ["Ga", 0.942, 0.0721, 0.8025], ["O", 0.3706, 0.6596, 0.6968], ["O", 0.7876, 0.2883, 0.4731], ["O", 0.6012, 0.5755, 0.8471], ["O", 0.6189, 0.8134, 0.8746], ["O", 0.4354, 0.9908, 0.4742], ["O", 0.8269, 0.9849, 0.7733], ["Y", 0.1874, 0.2899, 0.8187], ["Y", 0.6283, 0.0276, 0.7786], ["O", 0.6687, 0.6101, 0.5537], ["Y", 0.8635, 0.2983, 0.8457], ["O", 0.1376, 0.454, 0.7859], ["O", 0.2547, 0.329, 0.9002], ["O", 0.4995, 0.4643, 0.9029], ["O", 0.1529, 0.3849, 0.5522], ["Ga", 0.6839, 0.4675, 0.8852], ["O", 0.5487, 0.6994, 0.9713], ["O", 0.7545, 0.7832, 0.4869], ["O", 0.5337, 0.8666, 0.7987], ["O", 0.7176, 0.8682, 0.5768], ["O", 0.344, 0.7275, 0.476], ["O", 0.0981, 0.4049, 0.6989], ["O", 0.617, 0.1232, 0.9767], ["O", 0.938, 0.2507, 0.5407], ["O", 0.0442, 0.7, 0.8267], ["O", 0.2874, 0.2749, 0.4806], ["O", 0.6791, 0.4776, 0.7287], ["Y", 0.7503, 0.9673, 0.8811], ["O", 0.4471, 0.0542, 0.7396], ["O", 0.8553, 0.1021, 0.8492], ["O", 0.7231, 0.5385, 0.9377], ["O", 0.9315, 0.0988, 0.6449], ["O", 0.4312, 0.4766, 0.4711], ["O", 0.6016, 0.0485, 0.8465], ["O", 0.516, 0.7955, 0.533], ["O", 0.0052, 0.2203, 0.7934], ["Ga", 0.613, 0.7379, 0.8205], ["Y", 0.3431, 0.1198, 0.5224], ["Y", 0.233, 0.6471, 0.9144], ["O", 0.4901, 0.1061, 0.5598], ["O", 0.5282, 0.3042, 0.6939], ["Y", 0.0624, 0.2053, 0.6851], ["Ga", 0.3829, 0.389, 0.9287], ["Y", 0.8885, 0.9464, 0.6041], ["O", 0.1143, 0.7841, 0.9045], ["Y", 0.242, 0.1378, 0.9188], ["O", 0.2766, 0.6523, 0.7785], ["O", 0.1645, 0.5964, 0.4498], ["O", 0.2366, 0.5683, 0.6296], ["O", 0.0748, 0.2643, 0.9509], ["Y", 0.5314, 0.9532, 0.5934], ["O", 0.9364, 0.005, 0.4805], ["Y", 0.5261, 0.2692, 0.6288], ["O", 0.2988, 0.9144, 0.8082], ["O", 0.8753, 0.3795, 0.9751], ["Y", 0.5067, 0.6009, 0.5185]]}, "definitions": "The barrier for holes is the channel's valence edge less the insulator's, and that for electrons is the insulator's conduction edge less the channel's. By our own rule, the glass's valence edge passes over one filled level for every 20 anions, which in oxides usually puts it 0.2 to 0.7 eV under the highest, and with nitrogen can put it further. Its conduction edge passes over up to as many empty levels that are spread over fewer than ten atoms.", "run_times": ["r²SCAN and HSE06 on the channel's crystal in our DFT code (8 atoms): 44 s on 16 vCPUs (Intel Xeon).", "melt, quench and vibrations of the glass with PET-MAD, 6 runs (100 atoms): 1,458 to 2,044 s each on 4 vCPUs (AMD EPYC).", "r²SCAN relaxation of the glass in our DFT code, 6 runs (100 atoms): 153 to 437 s each on 16 vCPUs (AMD EPYC, Intel Xeon).", "levels of the glass in our DFT code, once with HSE06 and twice with dielectric-dependent PBE0, 6 runs (100 atoms): 248 to 917 s each on 16 vCPUs (AMD EPYC, Intel Xeon).", "melt and quench of the insulator on the channel with PET-MAD, 10 runs (229 atoms): 571 to 1,191 s each on 16 vCPUs (AMD EPYC, Intel Xeon).", "r²SCAN relaxation of the stack in our DFT code, 10 runs (229 atoms): 255 to 550 s each on 16 vCPUs (AMD EPYC, Intel Xeon)."]}